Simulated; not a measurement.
{"formula": "CuC10N2H8Cl4", "space_group": "P-1", "property": "band gap and magnetic moments under pressure", "method": {"name": "r²SCAN+rVV10, from cells of slightly less and more volume with the shape and atoms relaxed, at 0 K", "program": "dft", "known_error": "In our tests of r²SCAN on nine mostly stiff crystals without moments, the gap's dE/d ln V was on average 1.0 eV from the measured one and its dE/dP 7 meV per GPa, though a soft crystal's error per GPa can be many times that, and those tests say nothing of a magnet's slopes."}, "notes": ["Its molecules, chains or layers are only weakly bound to one another, so the modulus, and any slope per GPa, is rough.", "The remaining notes are on the crystal's structure and ground state.", "r²SCAN binds monovalent Cu in halides too weakly against divalent Cu and the metal, by 0.3 to 0.5 eV for each Cu atom in our tests against measurement. So it makes the real CuCl, CuBr and CuI unstable, and halides with less Cu too stable.", "Without a U, the gap in r²SCAN+rVV10 of a compound with moments on an open d shell can be several times too narrow.", "r²SCAN+rVV10 can choose the wrong magnetic order, or give one to a crystal that really has none."], "caution": "Some of these results are doubtful; see the notes after them.", "structure": {"cell": {"a": 3.723, "b": 7.632, "c": 11.417, "alpha": 72.32, "beta": 90.36, "gamma": 86.35}, "sites": [["N", "2i", 0.0177, 0.9039, 0.8555], ["H", "2i", 0.022, 0.4975, 0.2069], ["H", "2i", 0.1374, 0.3506, 0.0426], ["H", "2i", 0.1608, 0.1521, 0.7388], ["H", "2i", 0.2971, 0.0292, 0.5651], ["Cu", "1a", 0, 0, 0], ["C", "2i", 0.0266, 0.6461, 0.7775], ["C", "2i", 0.0376, 0.273, 0.1307], ["C", "2i", 0.1268, 0.0092, 0.7469], ["C", "2i", 0.1578, 0.7544, 0.6678], ["C", "2i", 0.2027, 0.9396, 0.6503], ["Cl", "2i", 0.2682, 0.6575, 0.5531], ["Cl", "2i", 0.4133, 0.7661, 0.1023]], "relaxed_in": "r²SCAN+rVV10", "starting_structure": "a measured one from the Crystallography Open Database"}, "values": {"gap_slope_with_pressure_meV_per_GPa": -4.5, "gap_slope_with_log_volume_eV": 0.06, "least_direct_gap_slope_with_log_volume_eV": 0.1, "log_moment_slope_with_log_volume": null, "hydrostatic_bulk_modulus_GPa": 12.5}, "ground_state": {"method": "r²SCAN+rVV10", "program": "dft", "energy_above_hull_meV_per_atom": 285, "band_gap_eV": 1.58, "magnetic_order": "antiferromagnetic"}, "notes_on_the_results": {"notes": ["With 2% less and more volume (steps of 0.02 in ln V), and the shape and atoms relaxed, in the same magnetic order, the pressure changes by +0.27 and −0.23 GPa, which is a bulk modulus of 12.5 GPa. Each 1% of volume changes a by 0.34%, b by 0.19% and c by 0.38%, and the angles too.", "The r²SCAN+rVV10 gap changes by −1 meV when squeezed and by +1 meV when stretched, so dE/d ln V is 0.06 eV and dE/dP is −4.5 meV per GPa.", "The least direct gap changes by −2 meV when squeezed and by +2 meV when stretched, so its dE/d ln V is 0.10 eV and its dE/dP is −8.3 meV per GPa.", "The moments are too weak for a slope, at 0.047 μB per atom. From the squeezed cell to the stretched one, the integral of the spin density's size is 0.047, 0.047 and 0.047 μB per atom.", "A slope of under 1 eV in the volume is within the method's error, so even its sign is unsure.", "The remaining notes are on the crystal's structure and ground state.", "Its volume ends 6% smaller than in the measured structure from which it began. The calculation leaves out thermal and zero-point expansion."]}, "run_times": {"this_property": ["r²SCAN+rVV10 relaxation in a fixed cell, 11 runs (50 atoms, 72 k-points, spin-polarised): from 62 s (3 steps) to 8.2 min (6 steps) on 16 vCPUs, summing to 28 min.", "r²SCAN+rVV10 single point with band energies, 3 runs (50 atoms, 72 k-points, spin-polarised): from 37 s (bands at 40 k-points) to 44 s (bands at 41 k-points) on 16 vCPUs (AMD EPYC), summing to 2.0 min.", "Together these used 8.1 vCPU-hours."]}}